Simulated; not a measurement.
{"series": "A radical breaks one of a surface atom's bonds (the etchant: Cl; the surface: Si(100)-(2×1), with one Cl on each dimer atom; the site: 1; the atom's end groups: Cl; the atom's bonds to the solid: 3; the atom that the radical attacks: the reacting one; the reacting element: Sn; the kind of bond: one to the solid)", "what_changes": "the bond", "about": "These values are gathered from the members' own records, and the series may have further members that aren't given here. A pair of members is compared in the methods that have both. The methods disagree on it if two put it in opposite orders, each by more than any stated margin, and it's otherwise too close to tell if one is within that margin. Signs are counted likewise. A percentage is null where the mean size is within the margin. Agreement between methods doesn't show that they're right.", "quantities": [{"quantity": "the adsorption energy, in eV", "methods_and_checks": [{"for": ["to *Si (a back bond)"], "about": "Plane-wave PAW DFT on slabs in the DFT code, with no zero-point terms. A learned potential proposed the structures, r²SCAN+rVV10 converged them, and any other method is a single point on those. For five abstractions of H from silanes and germane by H or Br atoms in the gas, whose measured activation energies are 0.03 to 0.22 eV, r²SCAN+rVV10 and HSE06-D3(BJ) gave no barrier, and CCSD(T) on r²SCAN+rVV10's paths was 67% too low, so all missed our mark. The highest step of one atom's removal didn't predict the measured activation energies of eight whole etches of Si and SiO₂, and missed our mark. Three of those, all by halogens or their atoms, had a stage for which no path to a stable product was found, and the other five were off by 0.8 eV on average (about 80%). RPBE has no dispersion term, so can put a state that dispersion binds, as it does a large adsorbed molecule, far too high. The methods' agreement is therefore also counted without it."}, {"for": ["to *SiCl (a dimer bond)"], "about": "Plane-wave PAW DFT on slabs in the DFT code, with no zero-point terms. A learned potential proposed the structures, r²SCAN+rVV10 converged them, and any other method is a single point on those. For five abstractions of H from silanes and germane by H or Br atoms in the gas, whose measured activation energies are 0.03 to 0.22 eV, r²SCAN+rVV10 and HSE06-D3(BJ) gave no barrier, and CCSD(T) on r²SCAN+rVV10's paths was 67% too low, so all missed our mark. The highest step of one atom's removal didn't predict the measured activation energies of eight whole etches of Si and SiO₂, and missed our mark. Three of those, all by halogens or their atoms, had a stage for which no path to a stable product was found, and the other five were off by 0.8 eV on average (about 80%). RPBE has no dispersion term, so can put a state that dispersion binds, as it does a large adsorbed molecule, far too high. The methods' agreement is therefore also counted without it. A value “on a cluster” is a hybrid's on the slab, corrected to the named method on a cluster that is cut from it, and so isn't independent of that hybrid's."}], "members": [{"member": "to *Si (a back bond)", "note": "Its own record lists a doubt. One of its states has partly filled levels, and so no true spin state.", "r²SCAN+rVV10": -0.37, "HSE06-D3(BJ)": -0.28, "rev-vdW-DF2": -0.48, "RPBE": -0.17}, {"member": "to *SiCl (a dimer bond)", "note": "Its own record lists a doubt.", "r²SCAN+rVV10": -0.37, "HSE06-D3(BJ)": -0.28, "rev-vdW-DF2": -0.48, "RPBE": -0.17, "ωB97M-V on a cluster": -0.17}], "agreement": {"margin": 0.03, "all methods but RPBE and ωB97M-V on a cluster": {"on_each_member's_sign": {"agree": 2, "disagree": 0}, "on_each_pair's_order": {"agree": 0, "disagree": 0, "too_close_to_tell": 1}}, "all methods": {"on_each_member's_sign": {"agree": 2, "disagree": 0}, "on_each_pair's_order": {"agree": 0, "disagree": 0, "too_close_to_tell": 1}}, "HSE06-D3(BJ) against r²SCAN+rVV10": {"on_each_member's_sign": {"agree": 2, "disagree": 0}, "on_each_pair's_order": {"agree": 0, "disagree": 0, "too_close_to_tell": 1}, "mean_difference": 0.09, "mean_absolute_difference_as_percent_of_the_mean_size": 24.3, "mean_absolute_difference_in_changes_between_members_as_percent_of_their_mean_size": null}, "rev-vdW-DF2 against r²SCAN+rVV10": {"on_each_member's_sign": {"agree": 2, "disagree": 0}, "on_each_pair's_order": {"agree": 0, "disagree": 0, "too_close_to_tell": 1}, "mean_difference": -0.11, "mean_absolute_difference_as_percent_of_the_mean_size": 29.7, "mean_absolute_difference_in_changes_between_members_as_percent_of_their_mean_size": null}, "RPBE against r²SCAN+rVV10": {"on_each_member's_sign": {"agree": 2, "disagree": 0}, "on_each_pair's_order": {"agree": 0, "disagree": 0, "too_close_to_tell": 1}, "mean_difference": 0.2, "mean_absolute_difference_as_percent_of_the_mean_size": 54.1, "mean_absolute_difference_in_changes_between_members_as_percent_of_their_mean_size": null}}}]}